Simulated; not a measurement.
{"film": "Mo", "face": "Mo(111)", "precursor": "Mo(CH2CHCH2)Cp(CO)2", "co_reactants": ["H2"], "abbreviations": {"CpH": "cyclopentadiene, C5H6", "Cp": "cyclopentadienyl, C5H5"}, "about": "A calculated cycle of thermal atomic layer deposition (ALD), in growth on one face of the film itself, so it says nothing of nucleation on another material. Its values are calculated, and use a measurement only where they say so. The precursor and the process may never have been tried, and volatility wasn't calculated. * marks an adsorbed species, (g) a gas and (s) a solid. Formulas show which atoms are joined, and no multiple bonds.", "caveat": "In rev-vdW-DF2's tests of this slab with Cl, CO and an adatom, a finer k-mesh than the energies' moved an energy of adsorption by up to 0.03 eV (1.5%), a wider cell (where the site was the same) by 0.010 eV (0.6%), and more held layers by 0.06 eV (3.7%), where the percentages are of those energies' mean size.", "series": ["Thermal ALD on Mo(111) with H2, in which the metal's precursor changes", "Thermal ALD on Mo(111) from Mo(CH2CHCH2)Cp(CO)2, in which the co-reactant changes", "Thermal ALD from Mo(CH2CHCH2)Cp(CO)2 and H2, in which the film or its face changes"], "conditions": "Mo(CH2CHCH2)Cp(CO)2 at 10 Pa for 2 s, then H2 at 100 Pa for 10 s, each followed by 5 s in vacuum.", "method": {"slab": "The slab was cut from the crystal at rev-vdW-DF2's lattice (a = 3.149 Å), and is 9.7 Å thick, with its lowest 50% of atoms held. In rev-vdW-DF2 its surface energy is 8% above that of the lowest face that was tried, (110).", "dft": "Plane-wave PAW DFT in our DFT code. Each adsorbed fragment and each step was calculated alone on a slab about 11 to 14 Å wide. Learned potentials proposed poses and paths, and rev-vdW-DF2 gave the structures and the adsorbates' harmonic vibrations. r²SCAN+rVV10, optB88-vdW and RPBE are single points on those. optB88-vdW is close kin to rev-vdW-DF2, so their agreement shows little. RPBE has no dispersion, and can leave a molecule unbound on those structures, which acts as a false barrier to its landing, so its kinetics means little for bulky precursors.", "network": "The steps were listed by rule: the loss of each ligand, the scissions of small fragments, chosen transfers of H and of ligands, and the ways to volatile products. A step outside that list may be faster. A metal complex or silane that any of our cycles doses is taken only in the pose in which it lands, even where a step makes it on the face. Some have a form that is lower by 0.2 to about 2 eV, so such a step can be far too slow. A larger ligand breaks down only by the one or two routes that a rough search with the learned potential PET-MAD found easiest, and takes H in one order. That choice matters: for one Ru precursor, adding other cycles' carbon fragments cut the growth 7 to 600 times, and the precursor's own deposition thousands of times.", "rates": "Harmonic transition-state theory, on the adsorbates' own modes less a saddle's lowest, with those under 50 cm⁻¹ raised to that, and ideal gases with their full entropy. There's no tunnelling, and equivalent paths count once. Diffusion and a molecule's landing in its adsorbed state are assumed to have no barrier. An atom joins or leaves a solid, with no barrier, as a bare adatom. On a flat face a lone one usually lies well above the solid, so the last ligand may leave more easily at a real step or island. A metal atom can also do so with one of the face's O, as at a kink, and in a further run with one halogen. Either can give etching, which may or may not be real. Where DFT's layers of a compound film's own elements, or of Al or Zn, gather into islands, atoms also pass straight between those and the solids, which can speed etching as well as growth, though a step's values are a lone adatom's. Other atoms first have to leave theirs.", "simulation": "Our own mean-field rate equations, with 15 sites a nm² and nothing fitted to measurements, ran from the clean face for up to 100 cycles. Residues can go on building up for thousands, so even a growth that isn't marked as still changing may later fall, or stop. By-products never return, one with a metal, Si or B but no C or H leaves no faster than its vapour pressure in that functional allows (where it isn't also a reactant, and the calculated solids and 100 Pa of O2 can make it up; RPBE's is often many powers of ten above the others', and can give false etching), and the face keeps its structure. In a cycle, residues stay on top and block the face, and a solid that their chemical potentials favour is only noted. The precursor was also run by itself, on the steps that all its cycles on this face share, and once more with its metal's carbides, nitrides, oxides and phosphides free to grow and one atomic layer of the film within reach. Any carbon of its own can also become graphite, with no barrier, in a third such run, and in no other. In those three its own O, and its N except on a nitride, are crowded as its other fragments are. No other solid has a surface of its own, so the model can miss the growth of an oxide that ends a real window. The cycles ended sooner only where they repeated exactly, or were very slow to integrate. Any others are marked as still changing if their deposit varied by over 5% plus 0.005 atoms a nm² in the last 30, unless they swing. A swing's mean can depend on the time steps. Bare foreign adatoms that are under 1e-20 a site name no solid, unless the face also holds islands of them, or bare carbon chains.", "crowding": "A fragment's binding weakens as in DFT's layers of it, or of one with the same two or more atoms other than H, and steeply beyond the densest, which a small cell can make too sharp for a large ligand. Any other, and NH3, is raised by the layer's spreading pressure times its van der Waals footprint, and if it's volatile by at most its binding. Any attraction in DFT's layers is left out, unless single atoms gather into islands. A gas with a calculated vapour pressure counts as volatile above 1e-4 Pa, a sharp switch that can itself start or stop the growth. Only this cycle's own layers lend their curves, so another cycle on this face may crowd the same fragment differently. A molecule that may lie on top of the layer takes almost no room, so one that evaporates slowly can pile up past a layer. A metal complex's saddle is raised as its reactants are, and any other by the mean of its two sides. There are no hydrogen bonds between unlike species, so NH3 and H2O are hindered too much. In 5678 of our rev-vdW-DF2 calculations of a fragment or a saddle in a layer of another, made after this rule was chosen, the mean rise was 0.52 eV, and 0.80 eV by this rule, whose mean error was 0.50 eV (77% of the rises' mean size). 40% of those layers were of O, CO, Cl or F, and 75% on pure metals. A full layer can jam, since a step's products need their whole size in it, which can give a false lack of growth. Growth can be very sensitive to those sizes: making one residue 7% smaller cut one cycle's a hundredfold, and giving fragments that differ only in H their own sizes, in place of one, moved some onsets by over 200 K, in several functionals alike. The model also assumes that H crowds only H, that bare metal atoms crowd only each other, that a co-reactant's own O, N, halogen, Si, B, Al or Zn species crowd only each other (but for O beside a halide or oxide precursor), and that all the rest crowd each other. In DFT's layers those groups do crowd each other. The assumption stands in for a real layer's defects and for reactions on top of it, so the groups' amounts can add up to more than a real face holds. One further run has a single group. Where a layer was calculated in two cells, and its lone fragment binds more strongly in the wider one than in the narrower, that gain is left out, as is any smaller repulsion."}, "checks_against_measurements": ["This model missed our pass mark against published processes (70% of each outcome right, and temperatures within 50 K, better than guessing their median and 75% in order). So did an earlier version, whose cases guided its changes. It ran at its own doses, on flat faces, and is fitted to no case, but wasn't built blind to any. Growth counted, self-limited or not, at any temperature that the paper tried, unless one foreign solid stayed favoured. The figures are rev-vdW-DF2's. Its new cases are too few for a pass. Of 6 processes that grew the metal, it grew it in 3, but all of those are just old cases with one more dose. In 6 that grew an oxide or a nitride, it grew no metal, but nothing else either. For 7 precursors, its temperatures of decomposition were a mean 219 K from the published ones (42% of the absolute temperature; +162 K with its sign), or 120 K (23%; +40 K) if their carbon can become graphite, against 85 K for guessing their median. Many of the published ones are only upper bounds, and one is disputed. On the old cases, which are no test of the changes, it grew the metal in 19 of the 24 that did (RPBE in 4, and rev-vdW-DF2 in 2 if every adsorbate crowds every other), and wrongly in 3 of the 11 that didn't. It was off by 78 K (16%; +58 K) in 18 lowest reported temperatures of growth, against 47 K for guessing, and by 267 K (50%; +255 K) in 8 of decomposition, or 126 K (24%; +37 K) with graphite, against 86 K. Temperatures outside 50 to 650 °C count as those ends, and without graphite 9 of the 15 precursors didn't decompose below 650 °C. Most of the processes that grew the metal burn the ligands of Ru, Rh or Ir, and none confirms the model's growth from a chloride, or of a silicide or an aluminide.", "The model also missed our pass mark on published processes for Co, Cu, Ni, Pt, W and four nitrides, with no silicide or aluminide among them. They were listed beforehand, but the model was then changed after runs on closely related cycles, and a few weren't calculated. In rev-vdW-DF2 it grew the metal in 13 of 15 that did (7 if every adsorbate crowds every other, and 4 in RPBE), though two of those were only a Cu precursor's own decomposition. The count stayed at 13 until more of nitrogen's steps were added, which made it 14, but that came after these results had been seen, so the gain is no test. It grew the metal in just 2 of 12 more that had been set aside as poorer tests. It grew a conducting nitride in 2 of 10 that did, and only from 450 °C. Of 28 that gave an oxide, another nitride or nothing, it wrongly grew the conductor in 11 (4 with that crowding), and nothing in 14. With O₂ or O₃ as the only co-reactant, all 12 processes of Co, Cu, Ni and W really gave oxides, but it gave the metal in 7. It was off by a mean 122 K (23% of the absolute temperature; +89 K with its sign) in 11 lowest reported temperatures of growth, most of all on the nitrides, against 79 K for guessing their median. In 11 temperatures of decomposition, many only bounds and none on Cu or Ni, it was off by 264 K (51%; +264 K), or 135 K (26%; +84 K) with graphite, against 66 K. Those figures count as 650 °C the 2 that didn't grow below that, and the 7 that didn't decompose (1 with graphite).", "Against the tabulated enthalpies of 26 whole reactions of 12 precursors (halides, carbonyls and RuO₄), for each molecule of precursor, the mean absolute error was 1.57 eV (47% of the mean size) in rev-vdW-DF2, 1.59 (47%) in r²SCAN+rVV10, 1.94 (57%) in optB88-vdW and 1.76 (52%) in RPBE. Every one was too far uphill in every method, so the methods' spread doesn't show this error. VASP repeated three of them in all but RPBE, and was a further 0.05 to 0.36 eV uphill (2% to 13% of the error). In rev-vdW-DF2, 93 differences between them of over 0.3 eV (5.1 on average) were 15% off, and 95% had the right sign. So rev-vdW-DF2 missed our pass mark (0.5 eV and 15%). For 3 that burn two precursors' ligands, the mean absolute error was 5.53 eV (8.9% of the mean size) in rev-vdW-DF2, 4.46 (7.1%) in r²SCAN+rVV10, 5.67 (9.1%) in optB88-vdW and 4.88 (7.8%) in RPBE. So rev-vdW-DF2 missed our pass mark (the same).", "Against 15 barriers of small molecules on Ru, Rh, Ir and NiAl, derived from measurements (three are those of functionals that match molecular beams, one of them RPBE), the mean absolute error was 0.41 eV (46% of the mean size) in rev-vdW-DF2, 0.50 (55%) in r²SCAN+rVV10, 0.35 (39%) in optB88-vdW and 0.16 (18%) in RPBE. On average rev-vdW-DF2 put the 7 from the gas 0.56 eV (77%) too low, the 5 splittings on the surface 0.29 eV (31%) too low and the 3 recombinations 0.28 eV (22%) too high. In rev-vdW-DF2, 29 differences between them of over 0.2 eV (0.87 on average) were 58% off, and 86% had the right sign. So rev-vdW-DF2 missed our pass mark (0.2 eV and 25%, with differences under 50% off and 85% right in sign). RPBE met it. Trends between faces are barely tested. No measured case had a halogen, a precursor or a large ligand, or was on Mo or a silicide.", "Against 9 binding energies of H, O and small molecules on Ru, Rh and Ir, derived from measurements, the mean absolute error was 0.33 eV (29% of the mean size) in rev-vdW-DF2, 0.49 (43%) in r²SCAN+rVV10, 0.33 (29%) in optB88-vdW and 0.29 (25%) in RPBE. In rev-vdW-DF2, all of them were too strong. RPBE's error is mostly that of NH₃ and two alkanes, which it binds too weakly or not at all. In rev-vdW-DF2, 7 differences between them of over 0.2 eV (0.61 on average) were 25% off, and 100% had the right sign. So rev-vdW-DF2 missed our pass mark (0.2 eV and 25%, with differences under 50% off and 85% right in sign). Trends between faces are barely tested. No measured case had a halogen, a precursor or a large ligand, or was on Mo or a compound."], "this_network": {"fragments": 72, "steps": {"with a saddle": 108, "with an estimated top": 3, "dropped, since a fragment of theirs falls apart by itself": 1}, "layers": 13}, "how_steps_are_given": "Each functional's list is the reaction energy and the barrier (electronic, in eV), and log10 of the rate constant per second at 200, 300 and 400 °C. All are for the bare face, and count from reactants that lie apart, so crowding changes them. A rate is the constant times each reactant's coverage, and a landing's is for one site at its dose's pressure. The bonds and the prefactor are rev-vdW-DF2's, and the prefactor goes with the electronic barrier at 300 °C. The lists of fastest steps rank only scissions, chosen transfers and desorption, and not additions or most other reverse steps, which may be faster.", "cycle": {"simulation": "rev-vdW-DF2's at 400 °C", "outcome": "no growth of Mo, with solid MoC favoured", "route": "A closed route for one unit of film, which doesn't run at any useful rate. It's pieced together from the commonest steps in any of that simulation's cycles, with a preference for taking up a co-reactant and for ordinary by-products.", "net": {"reaction": "Mo(CH2CHCH2)Cp(CO)2(g) + 7 H2(g) → Mo(s) + CH2CCH2(g) + 2 CO(g) + 5 CH4(g)", "electronic energy, and free energy at 200, 300 and 400 °C with each gas at 1 bar, in eV": {"rev-vdW-DF2": [-2.29, -2.16, -2.31, -2.43], "r²SCAN+rVV10": [-2.76, -2.64, -2.79, -2.9], "optB88-vdW": [-2.31, -2.18, -2.33, -2.45], "RPBE": [-3.44, -3.31, -3.46, -3.58]}, "agreement": "The functionals agree on the sign at 300 °C, where they differ by up to 1.15 eV, or 42% of its mean size.", "by_other_methods": {"about": "Enthalpy at 298 K, partly from measurement. The gases and the solid's free atoms are in each method, in Gaussians, with rev-vdW-DF2's vibrations. The atoms condense by their elements' measured enthalpies of sublimation (CRC Handbook, 2000), and a compound forms from its elements in rev-vdW-DF2. It has no spin–orbit coupling, whose lowering of a heavy atom would put deposition further downhill. No rate or simulation uses it. Against the tabulated enthalpies of 12 reductions of gaseous halides and oxides by H₂, the mean absolute error was 0.46 eV (20% of the mean size) in ωB97M-V, 0.55 (23%) in ωB97M(2) and 0.35 (15%) in CCSD(T). So ωB97M-V missed our pass mark (0.5 eV and 15%). On the 26 reactions by which the slabs' methods were checked, the mean absolute error was 0.72 eV (21% of the mean size) in ωB97M-V, 0.85 (25%) in ωB97M(2) and 0.32 (9.4%) in CCSD(T). On the 3 that burn ligands, the mean absolute error was 1.68 eV (2.7% of the mean size) in ωB97M-V, 1.68 (2.7%) in ωB97M(2) and 0.32 (2.1%) in CCSD(T) (on the 1 that gave a value). No scored case had Rh or Ir.", "enthalpy_at_25_°C_eV": {"CCSD(T)": -2.86, "ωB97M-V": -3.47, "ωB97M(2)": -2.6}}}, "doses": [{"dose": "Mo(CH2CHCH2)Cp(CO)2", "sum": "Mo(CH2CHCH2)Cp(CO)2(g) → Mo(s) + CH2CCH2(g) + 2 CO(g) + 3 H2(g) + 5/2 C2*", "steps": [{"step": "Mo(CH2CHCH2)Cp(CO)2(g) → Mo(CH2CHCH2)Cp(CO)2*", "rev-vdW-DF2": [-4.98, 0.0, 3.7, 3.7, 3.6], "r²SCAN+rVV10": [-5.6, 0.0, 3.7, 3.7, 3.6], "optB88-vdW": [-4.72, 0.0, 3.7, 3.7, 3.6], "RPBE": [-2.25, 0.0, 3.7, 3.7, 3.6]}, {"step": "Mo(CH2CHCH2)Cp(CO)2* → Mo(cyclo[CCHCHCHCH])(CH2CHCH2)(CO)2* + H*", "rev-vdW-DF2": [0.0, 0.69, 6.6, 7.6, 8.3], "r²SCAN+rVV10": [-0.04, 0.74, 6.1, 7.2, 7.9], "optB88-vdW": [-0.01, 0.78, 5.7, 6.8, 7.6], "RPBE": [-0.02, 0.9, 4.4, 5.8, 6.7], "bonds_at_the_saddle": "C–H 1.53 Å", "log10_prefactor": 13.6}, {"step": "Mo(cyclo[CCHCHCHCH])(CH2CHCH2)(CO)2* → Mo(CH2CHCH2)(CO)2* + cyclo[CCHCHCHCH]*", "rev-vdW-DF2": [-0.93, 0.36, 9.1, 9.7, 10.2], "r²SCAN+rVV10": [-1.05, 0.47, 7.9, 8.8, 9.4], "optB88-vdW": [-0.85, 0.36, 9.1, 9.7, 10.2], "RPBE": [-0.83, 0.58, 6.7, 7.8, 8.6], "bonds_at_the_saddle": "Mo–C 2.54 Å", "log10_prefactor": 12.9}, {"step": "Mo(CH2CHCH2)(CO)2* → Mo(CH2CHCH2)(CO)* + CO*", "rev-vdW-DF2": [0.06, 0.1, 12.0, 12.2, 12.3], "r²SCAN+rVV10": [0.11, 0.11, 12.1, 12.3, 12.4], "optB88-vdW": [0.08, 0.09, 12.1, 12.3, 12.4], "RPBE": [-0.07, 0.04, 12.6, 12.7, 12.7], "bonds_at_the_saddle": "Mo–C 2.76 Å", "log10_prefactor": 13.0}, {"step": "Mo(CH2CHCH2)(CO)* → Mo(CH2CHCH2)* + CO*", "rev-vdW-DF2": [-0.13, 0.06, 12.1, 12.3, 12.3], "r²SCAN+rVV10": [-0.11, 0.03, 12.4, 12.5, 12.5], "optB88-vdW": [-0.11, 0.05, 12.2, 12.3, 12.4], "RPBE": [-0.23, 0.03, 12.5, 12.5, 12.6], "bonds_at_the_saddle": "Mo–C 2.51 Å", "log10_prefactor": 12.8}, {"step": "cyclo[CCHCHCHCH]* → cyclo[CCCHCHCH]* + H*", "rev-vdW-DF2": [-0.74, 0.36, 10.8, 11.1, 11.4], "r²SCAN+rVV10": [-0.84, 0.35, 10.9, 11.2, 11.5], "optB88-vdW": [-0.61, 0.53, 8.9, 9.6, 10.1], "RPBE": [-0.52, 0.62, 8.0, 8.9, 9.5], "bonds_at_the_saddle": "C–H 1.45 Å", "log10_prefactor": 14.3}, {"step": "cyclo[CCCHCHCH]* → CHCHCHCC*", "rev-vdW-DF2": [-0.28, 0.9, 4.4, 6.0, 7.1], "r²SCAN+rVV10": [-0.32, 0.9, 4.4, 6.0, 7.1], "optB88-vdW": [-0.26, 0.94, 3.9, 5.6, 6.8], "RPBE": [-0.19, 0.99, 3.4, 5.2, 6.4], "bonds_at_the_saddle": "C–C 1.89 Å", "log10_prefactor": 13.9}, {"step": "CHCHCHCC* → CCHCHCC* + H*", "rev-vdW-DF2": [-0.03, 0.69, 7.7, 8.7, 9.4], "r²SCAN+rVV10": [-0.03, 0.73, 7.2, 8.3, 9.1], "optB88-vdW": [0.03, 0.77, 6.8, 8.0, 8.8], "RPBE": [0.04, 0.73, 7.3, 8.3, 9.1], "bonds_at_the_saddle": "C–H 1.63 Å", "log10_prefactor": 14.8}, {"step": "Mo(CH2CHCH2)* → Mo* + CH2CHCH2*", "rev-vdW-DF2": [0.29, 0.6, 6.8, 7.9, 8.7], "r²SCAN+rVV10": [0.36, 0.69, 5.9, 7.2, 8.0], "optB88-vdW": [0.25, 0.56, 7.3, 8.3, 9.0], "RPBE": [0.4, 0.73, 5.5, 6.8, 7.7], "bonds_at_the_saddle": "Mo–C 2.95 Å", "log10_prefactor": 13.2}, {"step": "CCHCHCC* → CHCC* + CHC*", "rev-vdW-DF2": [-0.33, 1.19, 2.0, 4.1, 5.5], "r²SCAN+rVV10": [-0.54, 1.13, 2.6, 4.6, 6.0], "optB88-vdW": [-0.25, 1.29, 0.9, 3.1, 4.7], "RPBE": [-0.26, 1.32, 0.6, 2.9, 4.5], "bonds_at_the_saddle": "C–C 1.85 Å", "log10_prefactor": 14.5}, {"step": "CH2CHCH2* → CH2CCH2* + H*", "rev-vdW-DF2": [-0.09, 0.75, 6.2, 7.4, 8.2], "r²SCAN+rVV10": [-0.12, 0.8, 5.6, 6.9, 7.8], "optB88-vdW": [-0.06, 0.81, 5.6, 6.8, 7.7], "RPBE": [-0.01, 0.82, 5.5, 6.7, 7.6], "bonds_at_the_saddle": "C–H 1.71 Å", "log10_prefactor": 14.0}, {"step": "CH2CCH2* → CH2CCH2(g)", "rev-vdW-DF2": [2.63, 2.63, -10.4, -5.6, -2.2], "r²SCAN+rVV10": [2.91, 2.91, -13.4, -8.0, -4.3], "optB88-vdW": [2.56, 2.56, -9.6, -4.9, -1.7], "RPBE": [1.7, 1.7, -0.5, 2.6, 4.8], "log10_prefactor": 17.6}, {"step": "CHCC* → CCC* + H*", "rev-vdW-DF2": [0.58, 1.24, 0.6, 2.7, 4.2], "r²SCAN+rVV10": [0.55, 1.25, 0.6, 2.7, 4.2], "optB88-vdW": [0.56, 1.3, -0.1, 2.2, 3.7], "RPBE": [0.61, 1.38, -0.8, 1.5, 3.2], "bonds_at_the_saddle": "C–H 1.56 Å", "log10_prefactor": 13.6}, {"step": "CCC* → C2* + C*", "rev-vdW-DF2": [-1.1, 0.71, 5.5, 6.8, 7.7], "r²SCAN+rVV10": [-1.14, 0.76, 5.0, 6.4, 7.4], "optB88-vdW": [-1.02, 0.68, 5.9, 7.1, 8.0], "RPBE": [-1.04, 0.64, 6.3, 7.4, 8.2], "bonds_at_the_saddle": "C–C 1.97 Å", "log10_prefactor": 13.1}, {"step": "CHC* → C2* + H*", "rev-vdW-DF2": [-0.3, 0.45, 9.4, 10.1, 10.6], "r²SCAN+rVV10": [-0.37, 0.44, 9.4, 10.1, 10.6], "optB88-vdW": [-0.32, 0.48, 9.1, 9.8, 10.3], "RPBE": [-0.32, 0.45, 9.3, 10.0, 10.5], "bonds_at_the_saddle": "C–H 1.50 Å", "log10_prefactor": 14.0}, {"step": "CO* → CO(g)", "times": "2", "rev-vdW-DF2": [2.03, 2.03, -5.0, -1.3, 1.3], "r²SCAN+rVV10": [2.18, 2.18, -6.6, -2.6, 0.1], "optB88-vdW": [1.92, 1.92, -3.8, -0.3, 2.1], "RPBE": [1.42, 1.42, 1.5, 4.0, 5.8], "log10_prefactor": 16.6}, {"step": "2 C* → C2*", "times": "1/2", "rev-vdW-DF2": [-0.78, 1.27, -0.8, 1.6, 3.3], "r²SCAN+rVV10": [-0.82, 1.28, -0.8, 1.6, 3.2], "optB88-vdW": [-0.76, 1.18, 0.2, 2.4, 4.0], "RPBE": [-0.76, 1.16, 0.5, 2.6, 4.2], "bonds_at_the_saddle": "C–C 3.21 Å", "log10_prefactor": 12.8}, {"step": "2 H* → H2*", "times": "3", "rev-vdW-DF2": [0.9, 1.0, 2.9, 4.7, 6.0], "r²SCAN+rVV10": [1.05, 1.12, 1.6, 3.7, 5.1], "optB88-vdW": [0.91, 1.03, 2.6, 4.5, 5.8], "RPBE": [0.9, 1.0, 2.9, 4.7, 6.0], "bonds_at_the_saddle": "H–H 1.21 Å", "log10_prefactor": 13.5}, {"step": "H2* → H2(g)", "times": "3", "rev-vdW-DF2": [0.22, 0.22, 12.4, 12.7, 12.9], "r²SCAN+rVV10": [0.3, 0.3, 11.6, 12.0, 12.3], "optB88-vdW": [0.19, 0.19, 12.8, 13.0, 13.1], "RPBE": [0.03, 0.03, 13.0, 13.1, 13.1], "log10_prefactor": 14.7}, {"step": "Mo* → Mo(s)", "reaction_energy_eV": {"rev-vdW-DF2": -0.21, "r²SCAN+rVV10": -0.24, "optB88-vdW": -0.19, "RPBE": -0.17}}]}, {"dose": "H2", "sum": "10 H2(g) + 5/2 C2* → 5 CH4(g)", "steps": [{"step": "H2(g) → H2*", "times": "10", "rev-vdW-DF2": [-0.22, 0.0, 5.8, 5.7, 5.7], "r²SCAN+rVV10": [-0.3, 0.0, 5.8, 5.7, 5.7], "optB88-vdW": [-0.19, 0.0, 5.8, 5.7, 5.6], "RPBE": [-0.03, 0.0, 4.2, 4.3, 4.4]}, {"step": "H2* → 2 H*", "times": "10", "rev-vdW-DF2": [-0.9, 0.1, 12.6, 12.6, 12.7], "r²SCAN+rVV10": [-1.05, 0.07, 12.9, 12.9, 12.9], "optB88-vdW": [-0.91, 0.12, 12.4, 12.5, 12.5], "RPBE": [-0.9, 0.1, 12.6, 12.6, 12.7], "bonds_at_the_saddle": "H–H 1.21 Å", "log10_prefactor": 13.5}, {"step": "C2* + H* → CHC*", "times": "5/2", "rev-vdW-DF2": [0.3, 0.75, 5.0, 6.4, 7.3], "r²SCAN+rVV10": [0.37, 0.81, 4.3, 5.8, 6.9], "optB88-vdW": [0.32, 0.8, 4.4, 5.9, 7.0], "RPBE": [0.32, 0.77, 4.7, 6.1, 7.1], "bonds_at_the_saddle": "C–H 1.50 Å", "log10_prefactor": 12.9}, {"step": "CHC* → CH* + C*", "times": "5/2", "rev-vdW-DF2": [0.45, 1.37, -1.1, 1.5, 3.2], "r²SCAN+rVV10": [0.49, 1.44, -1.8, 0.9, 2.7], "optB88-vdW": [0.41, 1.25, 0.3, 2.6, 4.2], "RPBE": [0.44, 1.21, 0.7, 2.9, 4.5], "bonds_at_the_saddle": "C–C 3.34 Å", "log10_prefactor": 13.5}, {"step": "C* + H* → CH*", "times": "5/2", "rev-vdW-DF2": [-0.03, 0.75, 5.6, 7.0, 7.9], "r²SCAN+rVV10": [0.04, 0.82, 4.9, 6.4, 7.4], "optB88-vdW": [-0.02, 0.82, 4.9, 6.4, 7.4], "RPBE": [0.0, 0.77, 5.4, 6.8, 7.8], "bonds_at_the_saddle": "C–H 1.49 Å", "log10_prefactor": 13.6}, {"step": "CH* + H* → CH2*", "times": "5", "rev-vdW-DF2": [0.5, 0.77, 4.8, 6.3, 7.2], "r²SCAN+rVV10": [0.56, 0.82, 4.3, 5.8, 6.9], "optB88-vdW": [0.43, 0.84, 4.1, 5.6, 6.7], "RPBE": [0.35, 0.78, 4.7, 6.1, 7.1], "bonds_at_the_saddle": "C–H 1.43 Å", "log10_prefactor": 13.0}, {"step": "CH2* + H* → CH3*", "times": "5", "rev-vdW-DF2": [0.08, 0.78, 4.5, 5.9, 6.9], "r²SCAN+rVV10": [0.08, 0.85, 3.8, 5.3, 6.4], "optB88-vdW": [0.07, 0.83, 3.9, 5.4, 6.5], "RPBE": [0.05, 0.82, 4.0, 5.5, 6.6], "bonds_at_the_saddle": "C–H 1.61 Å", "log10_prefactor": 12.8}, {"step": "CH3* + H* → CH4*", "times": "5", "rev-vdW-DF2": [0.36, 1.0, 3.0, 5.0, 6.3], "r²SCAN+rVV10": [0.49, 1.17, 1.3, 3.5, 5.1], "optB88-vdW": [0.31, 1.01, 3.0, 4.9, 6.3], "RPBE": [0.09, 0.86, 4.6, 6.2, 7.4], "bonds_at_the_saddle": "C–H 1.59 Å", "log10_prefactor": 13.8}, {"step": "CH4* → CH4(g)", "times": "5", "rev-vdW-DF2": [0.18, 0.18, 11.3, 11.5, 11.6], "r²SCAN+rVV10": [0.27, 0.27, 10.4, 10.7, 10.9], "optB88-vdW": [0.2, 0.2, 11.1, 11.3, 11.4], "RPBE": [-0.12, 0.0, 13.0, 13.1, 13.1], "log10_prefactor": 13.1}]}]}, "competing_reactions": {"fastest_steps_of_each_reactant_and_ligand": {"Mo(CH2CHCH2)Cp(CO)2*": [{"step": "Mo(CH2CHCH2)Cp(CO)2* → Mo(CH2CHCH2)Cp(CO)* + CO*", "rev-vdW-DF2": [-0.41, 0.57, 7.1, 8.0, 8.7], "r²SCAN+rVV10": [-0.44, 0.56, 7.3, 8.2, 8.8], "optB88-vdW": [-0.29, 0.65, 6.3, 7.4, 8.1], "RPBE": [-0.18, 0.86, 4.0, 5.5, 6.5], "bonds_at_the_saddle": "Mo–C 3.14 Å", "log10_prefactor": 13.1}, {"step": "Mo(CH2CHCH2)Cp(CO)2* → Mo(cyclo[CCHCHCHCH])(CH2CHCH2)(CO)2* + H*", "values": "as above"}, {"step": "Mo(CH2CHCH2)Cp(CO)2* → Mo(CH2CCH2)Cp(CO)2* + H*", "rev-vdW-DF2": [-0.39, 0.96, 3.5, 5.1, 6.2], "r²SCAN+rVV10": [-0.39, 1.1, 2.0, 3.9, 5.2], "optB88-vdW": [-0.41, 0.97, 3.4, 5.0, 6.2], "RPBE": [-0.33, 1.09, 2.2, 4.0, 5.3], "bonds_at_the_saddle": "C–H 1.63 Å", "log10_prefactor": 13.5}, {"step": "Mo(CH2CHCH2)Cp(CO)2* → Mo(CH2CHCH2)Cp(CO)2(g)", "rev-vdW-DF2": [4.98, 4.98, -34.2, -24.8, -18.2], "r²SCAN+rVV10": [5.6, 5.6, -40.8, -30.3, -22.9], "optB88-vdW": [4.72, 4.72, -31.5, -22.6, -16.3], "RPBE": [2.25, 2.25, -5.2, -0.8, 2.2], "log10_prefactor": 19.0}], "H2*": [{"step": "H2* → H2(g)", "values": "as above"}, {"step": "H2* → 2 H*", "values": "as above"}], "CH2CHCH2*": [{"step": "CH2CHCH2* → CH2CCH2* + H*", "values": "as above"}], "(Cp)*": [{"step": "(Cp)* → cyclo[CCHCHCHCH]* + H*", "rev-vdW-DF2": [-0.03, 0.94, 4.0, 5.5, 6.6], "r²SCAN+rVV10": [-0.14, 0.99, 3.5, 5.1, 6.2], "optB88-vdW": [0.03, 1.03, 3.1, 4.8, 5.9], "RPBE": [0.1, 1.05, 2.9, 4.6, 5.8], "bonds_at_the_saddle": "C–H 1.58 Å", "log10_prefactor": 13.8}], "CO*": [{"step": "CO* → C* + O*", "rev-vdW-DF2": [-0.9, 0.64, 6.4, 7.5, 8.3], "r²SCAN+rVV10": [-0.99, 0.66, 6.3, 7.4, 8.2], "optB88-vdW": [-0.9, 0.64, 6.4, 7.5, 8.3], "RPBE": [-0.62, 0.81, 4.6, 6.0, 7.0], "bonds_at_the_saddle": "C–O 1.76 Å", "log10_prefactor": 13.2}, {"step": "CO* → CO(g)", "values": "as above"}]}, "the_precursor_alone": {"about": "One dose and purge of the precursor on the clean face at 400 °C, in rev-vdW-DF2's simulation.", "gases_given_off_less_taken_up_per_nm2": {"H2(g)": 6.5, "CO(g)": 2.2, "Mo(CH2CHCH2)Cp(CO)2(g)": -1.4, "CH3CHCH2(g)": 0.078, "CH2CCH2(g)": 0.071}, "left_on_each_nm2": {"C2*": 5.6, "Mo*": 0.97, "O*": 0.55}, "one_of_its_routes": "Mo(CH2CHCH2)Cp(CO)2(g) → Mo(s) + 2 CO(g) + 5 H2(g) + 4 C2*", "steps": [{"step": "Mo(CH2CHCH2)Cp(CO)2(g) → Mo(CH2CHCH2)Cp(CO)2*", "values": "as above"}, {"step": "Mo(CH2CHCH2)Cp(CO)2* → Mo(CH2CHCH2)Cp(CO)* + CO*", "values": "as above"}, {"step": "Mo(CH2CHCH2)Cp(CO)* → Mo(CH2CHCH2)(Cp)* + CO*", "rev-vdW-DF2": [-0.31, 0.02, 12.7, 12.7, 12.8], "r²SCAN+rVV10": [-0.31, 0.01, 12.8, 12.8, 12.8], "optB88-vdW": [-0.29, 0.01, 12.8, 12.8, 12.8], "RPBE": [-0.53, 0.0, 12.9, 12.9, 12.9], "bonds_at_the_saddle": "Mo–C 2.41 Å", "log10_prefactor": 12.9}, {"step": "Mo(CH2CHCH2)(Cp)* → Mo(Cp)* + CH2CHCH2*", "rev-vdW-DF2": [-0.43, 0.4, 9.5, 10.1, 10.6], "r²SCAN+rVV10": [-0.45, 0.39, 9.6, 10.2, 10.7], "optB88-vdW": [-0.54, 0.43, 9.2, 9.9, 10.4], "RPBE": [-0.85, 0.59, 7.5, 8.5, 9.2], "bonds_at_the_saddle": "Mo–C 2.95 Å", "log10_prefactor": 13.7}, {"step": "Mo(Cp)* → Mo(cyclo[CCHCHCHCH])* + H*", "rev-vdW-DF2": [0.25, 1.21, 1.3, 3.3, 4.7], "r²SCAN+rVV10": [0.19, 1.29, 0.4, 2.6, 4.1], "optB88-vdW": [0.32, 1.26, 0.8, 2.8, 4.3], "RPBE": [0.67, 1.32, 0.1, 2.3, 3.9], "bonds_at_the_saddle": "C–H 1.67 Å", "log10_prefactor": 14.0}, {"step": "Mo(cyclo[CCHCHCHCH])* → Mo* + cyclo[CCHCHCHCH]*", "rev-vdW-DF2": [0.21, 0.76, 4.9, 6.3, 7.2], "r²SCAN+rVV10": [0.27, 0.83, 4.1, 5.6, 6.7], "optB88-vdW": [0.18, 0.75, 5.0, 6.3, 7.3], "RPBE": [0.13, 0.78, 4.6, 6.0, 7.0], "bonds_at_the_saddle": "Mo–C 2.76 Å", "log10_prefactor": 12.9}, {"step": "cyclo[CCHCHCHCH]* → cyclo[CCCHCHCH]* + H*", "values": "as above"}, {"step": "cyclo[CCCHCHCH]* → CHCHCHCC*", "values": "as above"}, {"step": "CHCHCHCC* → CCHCHCC* + H*", "values": "as above"}, {"step": "CCHCHCC* → CHCC* + CHC*", "values": "as above"}, {"step": "CH2CHCH2* → CH2CCH2* + H*", "values": "as above"}, {"step": "CH2CCH2* → CH2CCH* + H*", "rev-vdW-DF2": [-0.79, 0.25, 11.6, 11.8, 11.9], "r²SCAN+rVV10": [-0.9, 0.22, 11.8, 12.0, 12.1], "optB88-vdW": [-0.63, 0.44, 9.5, 10.0, 10.4], "RPBE": [-0.56, 0.51, 8.8, 9.5, 10.0], "bonds_at_the_saddle": "C–H 1.46 Å", "log10_prefactor": 13.9}, {"step": "CH2CCH* → CH2CC* + H*", "rev-vdW-DF2": [-0.34, 0.53, 8.7, 9.5, 10.1], "r²SCAN+rVV10": [-0.4, 0.53, 8.6, 9.4, 10.1], "optB88-vdW": [-0.36, 0.55, 8.4, 9.3, 9.9], "RPBE": [-0.38, 0.53, 8.6, 9.5, 10.1], "bonds_at_the_saddle": "C–H 1.53 Å", "log10_prefactor": 14.1}, {"step": "CH2CC* → CHCC* + H*", "rev-vdW-DF2": [-0.01, 0.7, 6.9, 8.0, 8.8], "r²SCAN+rVV10": [-0.11, 0.71, 6.9, 8.0, 8.8], "optB88-vdW": [0.02, 0.78, 6.1, 7.4, 8.2], "RPBE": [0.06, 0.79, 5.9, 7.2, 8.1], "bonds_at_the_saddle": "C–H 1.50 Å", "log10_prefactor": 14.2}, {"step": "CHCC* → CCC* + H*", "times": "2", "values": "as above"}, {"step": "CCC* → C2* + C*", "times": "2", "values": "as above"}, {"step": "CHC* → C2* + H*", "values": "as above"}, {"step": "CO* → CO(g)", "times": "2", "values": "as above"}, {"step": "2 C* → C2*", "values": "as above"}, {"step": "2 H* → H2*", "times": "5", "values": "as above"}, {"step": "H2* → H2(g)", "times": "5", "values": "as above"}, {"step": "Mo* → Mo(s)", "values": "as above"}]}, "by_thermodynamics": {"about": "Each reactant's most favourable overall reaction by itself or with the film, whatever its rate, among the calculated solids and this network's gases, by rev-vdW-DF2's free energy at 300 °C.", "Mo(CH2CHCH2)Cp(CO)2": {"reaction": "20 Mo(s) + Mo(CH2CHCH2)Cp(CO)2(g) → 10 Mo2C(s) + MoO2(s) + 5 H2(g)", "electronic energy, and free energy at 200, 300 and 400 °C with each gas at 1 bar, in eV": {"rev-vdW-DF2": [-9.21, -12.23, -12.58, -12.96], "r²SCAN+rVV10": [-8.45, -11.48, -11.83, -12.21], "optB88-vdW": [-8.87, -11.89, -12.24, -12.62], "RPBE": [-5.31, -8.34, -8.69, -9.06]}, "agreement": "The functionals agree on the sign at 300 °C, where they differ by up to 3.89 eV, or 34% of its mean size."}, "H2": "none"}, "decomposition_in_the_gas": {"method": "Single points in Gaussian bases in our DFT code, on PBE0-D3(BJ) structures, for the single steps that a search with the learned potential OrbMol-v2 found likeliest. Saddles have transition-state theory's rates, and bonds that break without one a ceiling, from rejoining at every collision. The rates are for 10 Pa of the vapour in 100 Pa of N2, and are forward ones alone, so less is lost where the products rejoin. Surfaces, chains and routes of several steps aren't counted, and can be far faster. Against 5 measured rates of silanes' and aluminium alkyls' eliminations at high pressure, the rates were off by a mean factor of 18.1 in ωB97M-V, 19.8 in PBE0-D3(BJ) and 86.0 in r²SCAN-D4. As free-energy barriers, in ωB97M-V, 8 differences between them of over 0.2 eV (0.68 on average) were 29% off, and 100% had the right sign. So ωB97M-V missed our pass mark (tenfold, with differences under 50% off and 85% right in sign). No transition metal's rate was checked, nor the slowing at low pressure. These rates aren't in the simulation.", "Mo(CH2CHCH2)Cp(CO)2": {"fastest_at_400_°C": "Mo(CH2CHCH2)Cp(CO)2 → Mo(CH2CHCH2)Cp(CO) + CO", "log10 of a ceiling on the calculated channels' forward rate per second at 200, 300 and 400 °C": {"ωB97M-V": [-2.1, 1.5, 4.0], "PBE0-D3(BJ)": [-6.0, -1.7, 1.3], "r²SCAN-D4": [-6.8, -2.4, 0.7], "ωB97M(2)": [-4.1, -0.2, 2.6], "CCSD(T)": [-3.4, 0.4, 3.1]}}, "H2": {"fastest_at_400_°C": "H2 → 2 H", "log10 of a ceiling on the calculated channels' forward rate per second at 200, 300 and 400 °C": {"ωB97M-V": [-39.8, -31.6, -25.8], "PBE0-D3(BJ)": [-38.0, -30.1, -24.5], "r²SCAN-D4": [-39.4, -31.3, -25.6], "ωB97M(2)": [-39.8, -31.6, -25.8], "CCSD(T)": [-40.2, -31.9, -26.1]}}}}, "simulated_growth": {"about": "Simulated every 25 °C. Growth is the metal's atoms a nm² in the last cycle, and counts from 0.15. It's unlimited, as in chemical vapour deposition, if it's over 30 or if a dose of the precursor by itself still deposits over a quarter as much after 200 to 1,900 s of it, on the shared steps, which lack any traps or routes that this cycle's add. That deposit may then still be changing, by tenfold or more. What one reactant deposits otherwise is named at about that share, and etching is a net loss of the metal. Such rates assume an endless supply of gas. Self-limited growth needn't be saturated, since the cycle may clear the residues that stop a reactant by itself. A window is where growth is self-limited, the metal's share of the deposit is within 9 at.% of the film's, the precursor doesn't go on depositing with its residues, and no foreign solid is named. One is named only if it's favoured at the end of every dose (in unlimited growth, of the precursor's), among the elements and the incomplete set of compounds, nearly all binary, that were calculated. The face also has to hold over one atom a nm² of each of its foreign elements, even if only in whole ligands, so a solid may be favoured within a window too. Of several, the one that gains most for each of its atoms is named, though another may be more stable. All four functionals put every checked deposition from a halide, a carbonyl or RuO4 too far uphill, by about half of its enthalpy's mean size, so a lack of growth, or etching, may be false even where they agree.", "doubt": "As the precursor lands, a ligand already lets go of much of its hold on the metal, so its binding includes that, and its first barriers aren't those of the whole molecule. Whether a search finds such a form is partly chance, and can make similar precursors' binding differ by over 2 eV. The precursor's carbon has no sink in the model's main runs, so any that stays shuts the face, and limits the growth by assumption. A lack of deposition by the precursor alone, or a window's upper end, is therefore no sign that it's stable. In the other limit, if its carbon can also become graphite with no barrier, which may be too easy, the precursor alone first goes on depositing at 150 °C in rev-vdW-DF2. Only bare C atoms and chains become graphite, so any other fragments can jam the face, and delay that by over 100 K.", "rev-vdW-DF2": {"outcomes": {"50 to 200 °C": "no growth of Mo, with solid C favoured", "225 to 650 °C": "no growth of Mo, with solid MoC favoured"}, "°C": [100, 150, 200, 250, 300, 350, 400], "Mo in a cycle": [0, 0, 0, 0, 0, 0, 0], "Mo from the precursor alone, with no sink for its carbon": [0.0064, 0, 0, 0, 0, 0, 0], "Mo from the precursor alone, if its residues can form solids, and its carbon graphite, with no barrier": [0.0073, 1.1, 3.2, 32, 110, 85, 86], "C left in broken ligands by its first dose": [6.3, 13, 12, 10, 11, 11, 11], "at_400_°C_where_the_cycles_give_no_growth": {"left_on_each_nm2": {"C2*": 5.8, "Mo*": 0.97}, "most_limiting_step": "CH2* + H* → CH3*, in the dose and purge of H2. Its barrier on the bare face is 0.78 eV. Made ten times faster both ways, it raises the growth a few cycles later from 0.00077 to 0.0013, the most of 36 tried that pile up no residue. Over the last 20 of 200 more cycles the mean growth is 0.0013 with that haste, and 0.00077 without."}}, "r²SCAN+rVV10": {"outcomes": {"50 °C": "no growth of Mo, with solid C favoured", "75 to 100 °C": "no growth of Mo, with solid MoC favoured", "125 °C": "no growth of Mo, with solid C favoured", "150 to 625 °C": "no growth of Mo, with solid MoC favoured", "650 °C": "no growth of Mo, with solid Mo2C favoured"}, "°C": [100, 150, 200, 250, 300, 350, 400], "Mo in a cycle": [0, 0, 0, 0, 0, 0, 0], "Mo from the precursor alone, with no sink for its carbon": [0.013, 0, 0, 0, 0, 0, 0], "Mo from the precursor alone, if its residues can form solids, and its carbon graphite, with no barrier": [0.01, 0.57, 5.6, 110, 1300, 8200, 28000], "C left in broken ligands by its first dose": [6.5, 11, 13, 12, 11, 11, 10], "at_400_°C_where_the_cycles_give_no_growth": {"left_on_each_nm2": {"C2*": 5.8, "Mo*": 0.56}, "most_limiting_step": "CH3* + H* → CH4*, in the dose and purge of H2. Its barrier on the bare face is 1.17 eV. Made ten times faster both ways, it raises the growth a few cycles later from 0.0014 to 0.0022, the most of 37 tried that pile up no residue. Over the last 20 of 200 more cycles the mean growth is 0.0022 with that haste, and 0.0014 without."}}, "optB88-vdW": {"outcomes": {"50 to 400 °C": "no growth of Mo, with solid C favoured", "425 to 650 °C": "no growth of Mo, with solid MoC favoured"}, "°C": [100, 150, 200, 250, 300, 350, 400], "Mo in a cycle": [0, 0, 0, 0, 0, 0, 0], "Mo from the precursor alone, with no sink for its carbon": [0.0066, 0, 0, 0, 0, 0, 0], "Mo from the precursor alone, if its residues can form solids, and its carbon graphite, with no barrier": [0.0067, 0.17, 1.1, 1.6, 0.47, 0.96, 11], "C left in broken ligands by its first dose": [7.1, 12, 12, 11, 10, 10, 10], "at_400_°C_where_the_cycles_give_no_growth": {"left_on_each_nm2": {"C2*": 5.8, "Mo*": 1.2}, "most_limiting_step": "CH2* + H* → CH3*, in the dose and purge of H2. Its barrier on the bare face is 0.83 eV. Made ten times faster both ways, it raises the growth a few cycles later from 0.0012 to 0.002, the most of 30 tried that pile up no residue. Over the last 20 of 200 more cycles the mean growth is 0.002 with that haste, and 0.0012 without."}}, "RPBE": {"outcomes": {"50 to 125 °C": "no growth of Mo, with solid C favoured", "150 to 650 °C": "no growth of Mo, with solid Mo2C favoured"}, "°C": [100, 150, 200, 250, 300, 350, 400], "Mo in a cycle": [0, 0, 0, 0, 0, 0, 0], "Mo from the precursor alone, with no sink for its carbon": [0, 0, 0, 0, 0, 0, 0], "Mo from the precursor alone, if its residues can form solids, and its carbon graphite, with no barrier": [0, 0, 0, 0, 0, 0.0068, 0.008], "C left in broken ligands by its first dose": [10, 9.3, 9.8, 9.0, 8.9, 9.6, 9.8], "at_400_°C_where_the_cycles_give_no_growth": {"left_on_each_nm2": {"C2*": 5.8, "Mo*": 1.9}, "most_limiting_step": "CH3* + H* → CH4*, in the dose and purge of H2. Its barrier on the bare face is 0.86 eV. Made ten times faster both ways, it raises the growth a few cycles later from 0.00019 to 0.00051, the most of 26 tried that pile up no residue. Over the last 20 of 200 more cycles the mean growth is 0.00061 with that haste, and 0.00019 without."}}, "rev-vdW-DF2, if every adsorbate crowds every other": {"50 to 225 °C": "no growth of Mo, with solid C favoured", "250 to 650 °C": "no growth of Mo, with solid MoC favoured"}}, "one_simulated_cycle": {"about": "Cycle 21 of rev-vdW-DF2's simulation at 400 °C, on each nm². Only the largest amounts are given.", "doses": [{"dose": "Mo(CH2CHCH2)Cp(CO)2", "gases_given_off_less_taken_up": {}, "left_after_its_purge": {"C2*": 5.8, "Mo*": 0.97}}, {"dose": "H2", "gases_given_off_less_taken_up": {"H2(g)": -0.008}, "left_after_its_purge": {"C2*": 5.8, "Mo*": 0.97}}]}, "simulated_window_up_to_400_°C": {"rev-vdW-DF2": "none", "r²SCAN+rVV10": "none", "optB88-vdW": "none", "RPBE": "none", "agreement": "No functional has one.", "rev-vdW-DF2, if every adsorbate crowds every other": "none"}}